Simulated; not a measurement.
{"formula": "La2Cu3InAl4", "space_group": "P-4m2", "property": "orbital make-up of the electronic states", "method": {"name": "r²SCAN, with Löwdin's projections of the states", "program": "our DFT code", "known_error": "In our tests on 61 crystals, our DFT code and VASP agreed within 0.05 eV on a centre and 1 point on a share nine times in ten, but another choice of orbitals often changes a share by 10 to 60% of itself, and typically moves a centre by 0.1 eV, or by 0.3 for an early metal's d and 0.7 for a metal's p."}, "notes": ["Our DFT code projects the states on free atoms' orbitals, made orthogonal by Löwdin's method, and our own script averages over energy, so counts and shares are approximate.", "A shell's centre is the mean energy of the middle 80% of its filled states, over all its element's atoms, and its marks are the means around their 10% and 90% points. Its count includes its share of the bonds, so a formally empty shell has one too.", "Energies are from the Fermi level, and states are counted down to −12 eV, or −17 for La 5d, In 5s, In 5p and Al 3p. A shell may have gaps between its marks, so its centre is a mean and needn't be a level. Weight in a distant band can pull a mark far out, and the centre too.", "Densities of states are of both spins, and are converged to about 5%, except beside narrow peaks and in dips. Those at the Fermi level are averaged over about 0.1 eV, so beside a steep edge they take in its tail.", "The rest of the states lies in shells that aren't named, such as most elements' outer s, or in no orbital, as between the atoms. Most metals' empty p shells aren't projected on, so their neighbours' counts and shares take in part of that weight.", "The d shell of La is wide enough to take in part of the neighbours' states, so its weight in the filled states and at the Fermi level can be too high.", "The f shell of La is empty in the free atom, so its count is mixed in from other states, and its weight in the filled states and at the Fermi level depends much on the projection.", "These states are calculated without spin–orbit coupling, which would split In 5p."], "values": {"filled_shells": {"La 5d": {"electrons_per_atom": 2.3, "centre_eV": -2.0, "lower_mark_eV": -5.8, "upper_mark_eV": -0.3}, "La 4f": {"electrons_per_atom": 0.1, "centre_eV": -1.64, "lower_mark_eV": -4.2, "upper_mark_eV": -0.2}, "Cu 3d": {"electrons_per_atom": 9.7, "centre_eV": -3.27, "lower_mark_eV": -3.9, "upper_mark_eV": -2.5}, "In 5s": {"electrons_per_atom": 1.0, "centre_eV": -6.41, "lower_mark_eV": -8.5, "upper_mark_eV": -2.5}, "In 5p": {"electrons_per_atom": 2.4, "centre_eV": -3.15, "lower_mark_eV": -6.7, "upper_mark_eV": -0.7}, "Al 3p": {"electrons_per_atom": 2.3, "centre_eV": -2.59, "lower_mark_eV": -7.5, "upper_mark_eV": -0.5}}, "states_at_the_fermi_level_per_eV_per_atom": 0.4, "mean_states_per_eV_per_atom_in_ranges_from_the_fermi_level": {"−1.5 to 0 eV": 0.58, "−0.3 to 0 eV": 0.49, "0 to 0.3 eV": 0.38, "0 to 1.5 eV": 0.29}, "shares_at_the_fermi_level_percent": {"La 5d": 40, "Al 3p": 32, "Cu 3d": 7, "In 5p": 5, "La 4f": 3, "the rest": 12}, "states_at_the_fermi_level_per_eV_per_atom_of_its_element": {"La 5d": 0.79, "La 4f": 0.066, "Cu 3d": 0.098, "In 5s": 0.018, "In 5p": 0.22, "Al 3p": 0.32}}, "structure": {"cell": {"a": 4.318, "c": 10.612}, "sites": [["La", "2g", 0, 0.5, 0.2598], ["Cu", "1a", 0, 0, 0], ["Cu", "2g", 0, 0.5, 0.6206], ["In", "1b", 0.5, 0.5, 0], ["Al", "1c", 0.5, 0.5, 0.5], ["Al", "1d", 0, 0, 0.5], ["Al", "2g", 0, 0.5, 0.8494]], "relaxed_in": "r²SCAN", "starting_structure": "a calculated one from the Alexandria database"}, "ground_state": {"method": "r²SCAN", "program": "our DFT code", "energy_above_hull_meV_per_atom": 65, "magnetic_order": "none"}, "notes_on_the_results": {"notes": ["Within 1.5 eV of the Fermi level the density of states, per eV and atom and averaged over about 0.1 eV, is highest (0.70) at −0.55 eV. Within 1.5 eV of the Fermi level it is lowest (0.23) at +1.35 eV."]}, "run_times": {"this_property": ["Our DFT code, r²SCAN single point with density of states (10 atoms, 256 k-points, 1,575-point k-mesh for the density of states): 26 s on 16 vCPUs (AMD EPYC)."]}}